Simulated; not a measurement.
{"material": "amorphous Si₉₁Ti₉ oxide", "family": "silicate glasses and oxynitrides", "design": {"base": "Si", "second": "Ti", "second_percent": 9, "third": null, "third_percent": 0, "fourth": null, "fourth_percent": 0, "nitrogen": 0}, "nominal_atomic_percent": {"O": 66.67, "Si": 30.33, "Ti": 3.0}, "method": "One cell of this glass, which learned potentials quenched from the melt and DFT then relaxed. One cell's values scatter about the glass's. Springs kept the hot anions from pairing. So fast a quench leaves more disorder than a real glass has, and the composition may really crystallise or unmix. VASP then calculated the cells in r²SCAN+rVV10 at one k-point, without spin. A cell counts as relaxed if no force is over 0.15 eV/Å. A learned potential proposes how the ions follow a strain or a field, and directions in which it slides are pinned. That can leave one cell's modulus a fifth too high. The moduli are Voigt's averages, an upper bound. Neighbours are counted within 1.32 times the cation's usual distance to its three nearest anions, and their means are over the cations. The mean bond length averages each kind of bond's median. The formation energy is from the elements' crystals and molecules, whose runs had their own cutoff and k-meshes, with no correction. The electrons' responses are plain r²SCAN's. The spectrum is of independent electrons on a finer mesh, with the empty bands raised by HSE06's shift. Tauc's line is fitted where α is 30,000 to 100,000 per cm, and no gap is given where it ends well below the cells' lowest transitions. The index is at 633 nm, from ε∞ in a finite field, with that spectrum's dispersion.", "check_against_measurements": {"summary": "Against measurements on dense films and bulk glasses of oxides and oxynitrides, this method's mean error, and its root-mean-square error in a change, were: density 1% low and 5% (45 cases); Young's modulus 18% low and 21% (29 cases); index 1% high and 3% (34 cases); dielectric constant κ 3% low and 37% (76 cases); Tauc gap 13% low and 23% (31 cases, and 1 with no value). Over amorphous materials of all sorts, they were 1% high and 2% for 50 bond lengths, and 1% high and 13% for 53 coordination numbers. No formation energy or thermal conductivity was compared.", "properties": {"density": {"bar": "met", "least_change_taken_as_resolved": "12%"}, "Young's modulus": {"bar": "missed, with an error in a change of 21% (23% among films), against a bar of 11% and 64% for predicting no change", "least_change_taken_as_resolved": "26%"}, "refractive index": {"bar": "missed, with an error in a change of 4.1% among films, against a bar of 3.5% and 19% for predicting no change", "least_change_taken_as_resolved": "7%"}, "dielectric constant κ": {"bar": "missed, with an error in a change of 37% (45% among films), against a bar of 15% and 90% for predicting no change", "least_change_taken_as_resolved": "57%"}, "Tauc gap": {"bar": "missed, with an error in a change of 23%, against a bar of 9% and 39% for predicting no change", "least_change_taken_as_resolved": "26%"}, "mean bond length": {"bar": "missed, with an error in a change of 2.7% among films, against a bar of 2% and 22% for predicting no change", "least_change_taken_as_resolved": "4%"}, "mean coordination number": {"bar": "missed, with an error in a change of 13% (15% among films), against a bar of 10% and 69% for predicting no change", "least_change_taken_as_resolved": "17%"}}}, "atoms_in_the_cell": {"O": 66, "Si": 30, "Ti": 3}, "density_g_per_cm3": 2.39, "youngs_modulus_gpa": 59.638, "mean_coordination": 4.0, "mean_bond_length_angstrom": 1.641, "formation_energy_ev_per_atom": -2.951, "static_dielectric_constant": 4.431, "refractive_index": 1.54, "bulk_modulus_gpa": 34.802, "shear_modulus_gpa": 24.555, "electronic_dielectric_constant": 2.334, "hse06_gap_between_levels_at_gamma_ev": 5.356, "failures": [], "structure_from_the_learned_potential": {"cubic_cell_side_angstrom": 11.273, "positions_angstrom": {"O": [[2.492, 10.895, 5.443], [5.513, 7.02, 9.224], [3.997, 1.288, 6.198], [0.105, 6.011, 3.781], [3.418, 2.474, 1.155], [2.672, 4.922, 1.259], [9.193, 9.356, 10.847], [0.329, 9.236, 6.29], [4.088, 9.223, 2.863], [7.018, 1.774, 2.287], [5.366, 4.055, 0.803], [3.276, 7.35, 1.209], [5.988, 6.711, 2.502], [3.648, 4.159, 10.257], [7.532, 4.139, 3.077], [1.759, 6.476, 10.544], [5.923, 7.677, 5.959], [7.75, 10.717, 3.208], [1.404, 2.035, 5.844], [5.535, 10.952, 1.558], [3.008, 5.756, 8.251], [10.528, 3.231, 5.205], [4.876, 4.047, 7.901], [10.026, 10.42, 2.002], [9.52, 1.411, 6.759], [5.11, 10.128, 5.502], [9.143, 6.304, 2.207], [0.576, 6.797, 1.464], [2.908, 6.56, 3.766], [6.47, 9.191, 10.337], [1.961, 0.576, 7.935], [4.259, 0.479, 3.618], [0.832, 1.983, 1.009], [8.06, 7.219, 9.741], [7.95, 3.598, 0.622], [7.043, 5.674, 7.604], [6.816, 4.928, 10.051], [10.109, 11.235, 8.727], [3.735, 8.636, 9.878], [8.99, 2.212, 9.612], [1.334, 6.947, 5.836], [6.425, 2.358, 10.13], [3.276, 8.506, 6.478], [10.384, 0.485, 11.14], [9.267, 7.685, 6.249], [8.076, 2.568, 4.951], [8.279, 5.367, 5.188], [8.997, 10.111, 6.663], [0.284, 2.12, 9.369], [7.923, 0.002, 0.644], [7.626, 7.996, 1.077], [0.873, 2.714, 3.337], [7.556, 0.529, 8.276], [9.63, 2.419, 2.23], [10.991, 4.431, 1.658], [9.892, 9.4, 4.334], [7.809, 7.719, 3.895], [1.726, 4.501, 5.072], [9.852, 0.713, 4.269], [1.432, 8.099, 8.245], [7.282, 3.07, 7.746], [5.359, 9.321, 7.943], [2.48, 3.047, 8.337], [2.816, 11.259, 1.471], [6.131, 4.133, 5.59], [2.471, 1.18, 10.407]], "Si": [[9.418, 10.665, 0.522], [2.325, 1.365, 0.74], [6.584, 3.709, 11.057], [3.761, 3.928, 0.569], [1.558, 6.033, 4.548], [9.525, 1.957, 5.262], [11.206, 2.872, 2.036], [7.005, 0.198, 1.957], [7.514, 2.021, 8.952], [4.901, 8.833, 6.46], [7.637, 7.081, 2.412], [5.269, 8.635, 9.397], [3.48, 4.275, 8.659], [2.386, 0.934, 6.427], [9.369, 10.645, 3.473], [1.816, 1.748, 9.05], [2.02, 6.377, 0.851], [7.493, 4.05, 4.69], [10.274, 1.231, 9.72], [10.025, 9.084, 5.914], [4.122, 10.769, 2.33], [6.295, 4.217, 7.203], [6.913, 6.228, 9.149], [10.737, 5.918, 2.29], [7.849, 8.447, 10.818], [8.993, 0.13, 7.582], [4.08, 0.024, 5.141], [1.633, 8.292, 6.649], [0.843, 3.172, 4.878], [8.089, 2.966, 2.088]], "Ti": [[4.217, 7.405, 2.724], [7.707, 7.048, 5.568], [2.645, 7.263, 9.229]]}}, "structure_relaxed_by_dft": {"cubic_cell_side_angstrom": 11.237, "positions_angstrom": {"O": [[2.517, 10.847, 5.373], [5.509, 7.008, 9.201], [4.012, 1.284, 6.158], [0.108, 5.956, 3.788], [3.423, 2.474, 1.133], [2.658, 4.921, 1.279], [9.22, 9.281, 10.827], [0.305, 9.258, 6.279], [4.065, 9.201, 2.888], [6.998, 1.75, 2.251], [5.361, 4.078, 0.808], [3.304, 7.344, 1.219], [5.961, 6.684, 2.53], [3.631, 4.195, 10.23], [7.49, 4.126, 3.05], [1.755, 6.482, 10.531], [5.874, 7.608, 5.959], [7.734, 10.651, 3.169], [1.397, 2.001, 5.808], [5.533, 10.879, 1.508], [2.966, 5.777, 8.217], [10.48, 3.207, 5.202], [4.846, 4.077, 7.874], [10.037, 10.378, 1.996], [9.45, 1.386, 6.741], [5.124, 10.077, 5.479], [9.116, 6.302, 2.23], [0.594, 6.821, 1.505], [2.891, 6.535, 3.777], [6.483, 9.171, 10.312], [1.999, 0.55, 7.887], [4.315, 0.49, 3.583], [0.837, 1.991, 1.008], [8.062, 7.185, 9.711], [7.941, 3.583, 0.601], [7.034, 5.666, 7.561], [6.799, 4.901, 9.995], [10.005, 11.139, 8.686], [3.733, 8.625, 9.864], [8.931, 2.16, 9.577], [1.308, 6.97, 5.83], [6.369, 2.344, 10.106], [3.257, 8.5, 6.52], [10.403, 0.461, 11.079], [9.243, 7.631, 6.262], [8.026, 2.54, 4.915], [8.26, 5.332, 5.17], [8.894, 10.059, 6.596], [0.261, 2.068, 9.252], [7.942, 11.226, 0.613], [7.597, 7.971, 1.09], [0.88, 2.774, 3.329], [7.459, 0.509, 8.229], [9.608, 2.417, 2.235], [10.945, 4.445, 1.621], [9.862, 9.331, 4.311], [7.768, 7.705, 3.923], [1.715, 4.498, 5.139], [9.824, 0.692, 4.255], [1.372, 8.12, 8.248], [7.238, 3.062, 7.72], [5.371, 9.304, 7.923], [2.465, 3.052, 8.314], [2.812, 11.225, 1.467], [6.088, 4.13, 5.555], [2.451, 1.178, 10.359]], "Si": [[9.44, 10.608, 0.51], [2.324, 1.365, 0.728], [6.562, 3.7, 11.018], [3.755, 3.942, 0.576], [1.547, 6.016, 4.575], [9.477, 1.934, 5.244], [11.176, 2.891, 2.022], [7.0, 0.173, 1.914], [7.448, 1.998, 8.92], [4.889, 8.797, 6.455], [7.609, 7.067, 2.435], [5.269, 8.626, 9.382], [3.448, 4.298, 8.632], [2.401, 0.914, 6.374], [9.352, 10.588, 3.456], [1.811, 1.729, 8.989], [2.027, 6.387, 0.873], [7.456, 4.029, 4.662], [10.224, 1.187, 9.655], [9.971, 9.04, 5.898], [4.128, 10.73, 2.307], [6.263, 4.216, 7.171], [6.907, 6.21, 9.112], [10.707, 5.917, 2.293], [7.853, 8.408, 10.792], [8.894, 0.1, 7.539], [4.116, 0.021, 5.1], [1.605, 8.31, 6.653], [0.835, 3.174, 4.886], [8.065, 2.951, 2.069]], "Ti": [[4.208, 7.385, 2.759], [7.676, 7.004, 5.584], [2.613, 7.283, 9.203]]}}, "run_times": ["melt and quench on the learned potential PET-MAD-S 1.6, 6 runs (99 atoms): 2,893 to 7,884 s each on 4 vCPUs (AMD EPYC, Intel Xeon).", "r²SCAN+rVV10 relaxation in VASP, 6 runs (99 atoms): 250 to 621 s each on 16 vCPUs (Intel Xeon).", "r²SCAN response to a field in VASP, 4 runs (99 atoms): 896 to 1,639 s each on 16 vCPUs (AMD EPYC, Intel Xeon).", "r²SCAN response to a field in VASP (again, by damped steps, as the Born charges had missed their sum rule), 2 runs (99 atoms): 1,004 to 1,491 s each on 16 vCPUs (Intel Xeon).", "r²SCAN+rVV10 force constants in VASP, 4 runs (99 atoms): 470 to 742 s each on 16 vCPUs (AMD EPYC, Intel Xeon).", "r²SCAN+rVV10 elastic constants in VASP, 6 runs (99 atoms): 766 to 1,420 s each on 16 vCPUs (AMD EPYC, Intel Xeon).", "HSE06 levels in VASP, 4 runs (99 atoms): 153 to 294 s each on 16 vCPUs (AMD EPYC, Intel Xeon).", "r²SCAN optical spectrum in VASP, 4 runs (99 atoms): 560 to 833 s each on 16 vCPUs (AMD EPYC, Intel Xeon)."]}